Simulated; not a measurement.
{"material": "amorphous Al₀.₇Zr₀.₃O₁.₆₅ on 4H-SiC", "family": "amorphous insulators on GaN and silicon carbide", "design": {"channel": "4H-SiC", "host": "Al", "guest": "Zr", "share": 0.3, "nitrogen": 0}, "what": "one periodic stack of amorphous Al₀.₇Zr₀.₃O₁.₆₅ and 4H-SiC(0001), with two interfaces", "formula": "Al28Zr12C120H24O78Si120", "method": "Quenched from the melt with the learned potential PET-MAD, and partly relaxed in r²SCAN with the channel's inner planes held. The barriers use this stack's line-up, HSE06 edges for the channel, and dielectric-dependent PBE0 edges for the vibrating glass. The channel is two mirrored halves, whose backs are capped with hydrogen and face each other across a gap.", "check_against_measurements": {"summary": "Barriers for holes were compared with 18 photoemission values from three groups, mostly of simple oxides on GaN. A change of insulator within one group's values was 0.63 eV off, against 1.03 eV for predicting no change, but among the metal oxides alone it was hardly better than predicting no change. Barriers for electrons failed the same check (1.6 eV off, no better than no change), and oxynitrides, the interface's own dipole and the other properties are unchecked.", "properties": {"barrier for holes": {"bar": "missed, with an error in a change of 0.63 eV, where 0.5 was allowed and predicting no change gives 1.03", "least_change_taken_as_resolved": "0.65 eV"}}, "failed": {"barrier for electrons": "an error in a change of 1.63 eV, against a bar of 0.50 and 1.60 for predicting no change"}}, "known_limit": "Against 12 measured cases on GaN and SiC, ten of this method's conduction edges were within about 0.8 eV, as often high as low. MgO's was about 3 eV too low, and that of an oxide of Al and Ti 1.5 eV too high. So a change in the barrier for electrons between insulators was no better than predicting none.", "caveats": ["By our own rule, a cell is partly crystallised if its cations' strongest Bragg peak is over half a perfect crystal's. Glassy ones have 0.15 to 0.4 of it, and some lie between.", "The hybrid's gaps of these glasses can miss those of real films by about 2 eV either way. Silica's is 9.9 eV against a measured 8.9 (Afanas'ev and Stesmans, 2000), and MgO's barriers on GaN are 2.3 eV for holes and 0.1 for electrons, against a measured 1.2 and 2.8 (Supardan and colleagues, 2019)."], "against_photoemission": "This very pair wasn't compared. In the check's Al₂O₃ on 4H-SiC, the insulator's conduction edge over the channel's valence edge is 0.82 eV below one group's measured value, and the barrier for holes is 0.71 eV above one group's measured value. This design may miss by another amount.", "quench_ps": 13.8, "partly_crystallised": false, "strongest_bragg_peak_of_the_cations": 0.238, "barriers_ev": {"electrons": 0.814, "holes": 2.913}, "r2scan_gap_at_one_k_point_ev": 2.482, "largest_force_left_ev_angstrom": 0.907, "structure_from_learned_potential": {"lattice_angstrom": [[9.228, 5.328, 0.0], [-9.228, 5.328, 0.0], [0.0, 0.0, 43.917]], "sites_fractional": [["Si", 0.9997, 0.5006, 0.6239], ["Si", 0.1668, 0.8306, 0.6244], ["Si", 0.9978, 0.9977, 0.6254], ["Si", 0.1642, 0.3291, 0.6243], ["Si", 0.3343, 0.6684, 0.6236], ["Si", 0.3346, 0.1682, 0.624], ["Si", 0.496, 0.4982, 0.6247], ["Si", 0.6651, 0.8379, 0.6223], ["Si", 0.4952, 0.9983, 0.6221], ["Si", 0.6712, 0.3342, 0.6254], ["Si", 0.8388, 0.6686, 0.6257], ["Si", 0.8302, 0.1638, 0.6231], ["C", 0.1673, 0.6657, 0.6094], ["C", 0.3302, 0.9992, 0.6096], ["C", 0.1641, 0.1637, 0.6098], ["C", 0.3303, 0.4985, 0.61], ["C", 0.4985, 0.8331, 0.6079], ["C", 0.5034, 0.3358, 0.6104], ["C", 0.6671, 0.6677, 0.6121], ["C", 0.8339, 0.0, 0.6093], ["C", 0.665, 0.1651, 0.6095], ["C", 0.8342, 0.5022, 0.6097], ["C", 0.0015, 0.8346, 0.6104], ["C", 0.9981, 0.3315, 0.6105], ["Si", 0.1667, 0.6665, 0.5666], ["Si", 0.3323, 0.9997, 0.5666], ["Si", 0.1659, 0.1657, 0.5669], ["Si", 0.3325, 0.4994, 0.5668], ["Si", 0.4996, 0.8332, 0.5658], ["Si", 0.501, 0.3342, 0.5672], ["Si", 0.6668, 0.6663, 0.5674], ["Si", 0.8337, 0.0002, 0.5664], ["Si", 0.6664, 0.1666, 0.5666], ["Si", 0.8333, 0.5007, 0.567], ["Si", 0.0005, 0.8338, 0.5671], ["Si", 0.9997, 0.3331, 0.5669], ["C", 0.1667, 0.5, 0.5525], ["C", 0.3333, 0.8333, 0.5525], ["C", 0.1667, 1.0, 0.5525], ["C", 0.3333, 0.3333, 0.5525], ["C", 0.5, 0.6667, 0.5525], ["C", 0.5, 0.1667, 0.5525], ["C", 0.6667, 0.5, 0.5525], ["C", 0.8333, 0.8333, 0.5525], ["C", 0.6667, 1.0, 0.5525], ["C", 0.8333, 0.3333, 0.5525], ["C", 0.0, 0.6667, 0.5525], ["C", 0.0, 0.1667, 0.5525], ["Si", 0.1667, 0.5, 0.5093], ["Si", 0.3333, 0.8333, 0.5093], ["Si", 0.1667, 1.0, 0.5093], ["Si", 0.3333, 0.3333, 0.5093], ["Si", 0.5, 0.6667, 0.5093], ["Si", 0.5, 0.1667, 0.5093], ["Si", 0.6667, 0.5, 0.5093], ["Si", 0.8333, 0.8333, 0.5093], ["Si", 0.6667, 1.0, 0.5093], ["Si", 0.8333, 0.3333, 0.5093], ["Si", 0.0, 0.6667, 0.5093], ["Si", 0.0, 0.1667, 0.5093], ["C", 0.1667, 0.6667, 0.495], ["C", 0.3333, 0.0, 0.495], ["C", 0.1667, 0.1667, 0.495], ["C", 0.3333, 0.5, 0.495], ["C", 0.5, 0.8333, 0.495], ["C", 0.5, 0.3333, 0.495], ["C", 0.6667, 0.6667, 0.495], ["C", 0.8333, 0.0, 0.495], ["C", 0.6667, 0.1667, 0.495], ["C", 0.8333, 0.5, 0.495], ["C", 0.0, 0.8333, 0.495], ["C", 0.0, 0.3333, 0.495], ["Si", 0.1667, 0.6667, 0.452], ["Si", 0.3333, 0.0, 0.452], ["Si", 0.1667, 0.1667, 0.452], ["Si", 0.3333, 0.5, 0.452], ["Si", 0.5, 0.8333, 0.452], ["Si", 0.5, 0.3333, 0.452], ["Si", 0.6667, 0.6667, 0.452], ["Si", 0.8333, 0.0, 0.452], ["Si", 0.6667, 0.1667, 0.452], ["Si", 0.8333, 0.5, 0.452], ["Si", 0.0, 0.8333, 0.452], ["Si", 0.0, 0.3333, 0.452], ["C", 1.0, 0.5, 0.4378], ["C", 0.1667, 0.8333, 0.4378], ["C", 0.0, 0.0, 0.4378], ["C", 0.1667, 0.3333, 0.4378], ["C", 0.3333, 0.6667, 0.4378], ["C", 0.3333, 0.1667, 0.4378], ["C", 0.5, 0.5, 0.4378], ["C", 0.6667, 0.8333, 0.4378], ["C", 0.5, 1.0, 0.4378], ["C", 0.6667, 0.3333, 0.4378], ["C", 0.8333, 0.6667, 0.4378], ["C", 0.8333, 0.1667, 0.4378], ["Si", 1.0, 0.5, 0.3947], ["Si", 0.1667, 0.8333, 0.3947], ["Si", 0.0, 0.0, 0.3947], ["Si", 0.1667, 0.3333, 0.3947], ["Si", 0.3333, 0.6667, 0.3947], ["Si", 0.3333, 0.1667, 0.3947], ["Si", 0.5, 0.5, 0.3947], ["Si", 0.6667, 0.8333, 0.3947], ["Si", 0.5, 1.0, 0.3947], ["Si", 0.6667, 0.3333, 0.3947], ["Si", 0.8333, 0.6667, 0.3947], ["Si", 0.8333, 0.1667, 0.3947], ["C", 0.1667, 0.6667, 0.3803], ["C", 0.3333, 0.0, 0.3803], ["C", 0.1667, 0.1667, 0.3803], ["C", 0.3333, 0.5, 0.3803], ["C", 0.5, 0.8333, 0.3803], ["C", 0.5, 0.3333, 0.3803], ["C", 0.6667, 0.6667, 0.3803], ["C", 0.8333, 0.0, 0.3803], ["C", 0.6667, 0.1667, 0.3803], ["C", 0.8333, 0.5, 0.3803], ["C", 0.0, 0.8333, 0.3803], ["C", 0.0, 0.3333, 0.3803], ["H", 0.1667, 0.6667, 0.3559], ["H", 0.3333, 0.0, 0.3559], ["H", 0.1667, 0.1667, 0.3559], ["H", 0.3333, 0.5, 0.3559], ["H", 0.5, 0.8333, 0.3559], ["H", 0.5, 0.3333, 0.3559], ["H", 0.6667, 0.6667, 0.3559], ["H", 0.8333, 0.0, 0.3559], ["H", 0.6667, 0.1667, 0.3559], ["H", 0.8333, 0.5, 0.3559], ["H", 0.0, 0.8333, 0.3559], ["H", 0.0, 0.3333, 0.3559], ["Si", 0.0083, 0.5047, 0.9987], ["Si", 0.1654, 0.8343, 0.9993], ["Si", 0.0046, 0.0048, 0.0006], ["Si", 0.1727, 0.3366, 0.9997], ["Si", 0.3405, 0.6759, 0.9985], ["Si", 0.34, 0.1717, 0.9989], ["Si", 0.5014, 0.5018, 0.0031], ["Si", 0.668, 0.8352, 0.999], ["Si", 0.5051, 0.0005, 0.998], ["Si", 0.6705, 0.3405, 0.9981], ["Si", 0.8337, 0.6639, 0.0048], ["Si", 0.839, 0.171, 0.9973], ["C", 0.172, 0.6717, 0.0138], ["C", 0.3354, 0.0015, 0.0123], ["C", 0.1711, 0.1696, 0.0142], ["C", 0.3343, 0.505, 0.0138], ["C", 0.5038, 0.8358, 0.0147], ["C", 0.5034, 0.335, 0.0152], ["C", 0.6679, 0.6695, 0.0157], ["C", 0.8364, 0.0032, 0.0131], ["C", 0.6712, 0.1714, 0.0119], ["C", 0.8392, 0.4992, 0.0151], ["C", 0.0015, 0.8367, 0.0147], ["C", 0.0048, 0.3356, 0.013], ["Si", 0.168, 0.6678, 0.0569], ["Si", 0.334, 0.0002, 0.0563], ["Si", 0.1674, 0.1673, 0.0573], ["Si", 0.3328, 0.5011, 0.0572], ["Si", 0.5004, 0.8336, 0.0571], ["Si", 0.5007, 0.3329, 0.0575], ["Si", 0.6664, 0.6675, 0.0581], ["Si", 0.8335, 0.0008, 0.0567], ["Si", 0.6677, 0.1677, 0.056], ["Si", 0.8343, 0.4987, 0.0576], ["Si", 0.0009, 0.8345, 0.0578], ["Si", 0.0005, 0.3335, 0.0566], ["C", 0.1667, 0.5, 0.0715], ["C", 0.3333, 0.8333, 0.0715], ["C", 0.1667, 1.0, 0.0715], ["C", 0.3333, 0.3333, 0.0715], ["C", 0.5, 0.6667, 0.0715], ["C", 0.5, 0.1667, 0.0715], ["C", 0.6667, 0.5, 0.0715], ["C", 0.8333, 0.8333, 0.0715], ["C", 0.6667, 1.0, 0.0715], ["C", 0.8333, 0.3333, 0.0715], ["C", 0.0, 0.6667, 0.0715], ["C", 0.0, 0.1667, 0.0715], ["Si", 0.1667, 0.5, 0.1147], ["Si", 0.3333, 0.8333, 0.1147], ["Si", 0.1667, 1.0, 0.1147], ["Si", 0.3333, 0.3333, 0.1147], ["Si", 0.5, 0.6667, 0.1147], ["Si", 0.5, 0.1667, 0.1147], ["Si", 0.6667, 0.5, 0.1147], ["Si", 0.8333, 0.8333, 0.1147], ["Si", 0.6667, 1.0, 0.1147], ["Si", 0.8333, 0.3333, 0.1147], ["Si", 0.0, 0.6667, 0.1147], ["Si", 0.0, 0.1667, 0.1147], ["C", 0.1667, 0.6667, 0.129], ["C", 0.3333, 0.0, 0.129], ["C", 0.1667, 0.1667, 0.129], ["C", 0.3333, 0.5, 0.129], ["C", 0.5, 0.8333, 0.129], ["C", 0.5, 0.3333, 0.129], ["C", 0.6667, 0.6667, 0.129], ["C", 0.8333, 0.0, 0.129], ["C", 0.6667, 0.1667, 0.129], ["C", 0.8333, 0.5, 0.129], ["C", 0.0, 0.8333, 0.129], ["C", 0.0, 0.3333, 0.129], ["Si", 0.1667, 0.6667, 0.172], ["Si", 0.3333, 0.0, 0.172], ["Si", 0.1667, 0.1667, 0.172], ["Si", 0.3333, 0.5, 0.172], ["Si", 0.5, 0.8333, 0.172], ["Si", 0.5, 0.3333, 0.172], ["Si", 0.6667, 0.6667, 0.172], ["Si", 0.8333, 0.0, 0.172], ["Si", 0.6667, 0.1667, 0.172], ["Si", 0.8333, 0.5, 0.172], ["Si", 0.0, 0.8333, 0.172], ["Si", 0.0, 0.3333, 0.172], ["C", 1.0, 0.5, 0.1862], ["C", 0.1667, 0.8333, 0.1862], ["C", 0.0, 0.0, 0.1862], ["C", 0.1667, 0.3333, 0.1862], ["C", 0.3333, 0.6667, 0.1862], ["C", 0.3333, 0.1667, 0.1862], ["C", 0.5, 0.5, 0.1862], ["C", 0.6667, 0.8333, 0.1862], ["C", 0.5, 1.0, 0.1862], ["C", 0.6667, 0.3333, 0.1862], ["C", 0.8333, 0.6667, 0.1862], ["C", 0.8333, 0.1667, 0.1862], ["Si", 1.0, 0.5, 0.2293], ["Si", 0.1667, 0.8333, 0.2293], ["Si", 0.0, 0.0, 0.2293], ["Si", 0.1667, 0.3333, 0.2293], ["Si", 0.3333, 0.6667, 0.2293], ["Si", 0.3333, 0.1667, 0.2293], ["Si", 0.5, 0.5, 0.2293], ["Si", 0.6667, 0.8333, 0.2293], ["Si", 0.5, 1.0, 0.2293], ["Si", 0.6667, 0.3333, 0.2293], ["Si", 0.8333, 0.6667, 0.2293], ["Si", 0.8333, 0.1667, 0.2293], ["C", 0.1667, 0.6667, 0.2437], ["C", 0.3333, 0.0, 0.2437], ["C", 0.1667, 0.1667, 0.2437], ["C", 0.3333, 0.5, 0.2437], ["C", 0.5, 0.8333, 0.2437], ["C", 0.5, 0.3333, 0.2437], ["C", 0.6667, 0.6667, 0.2437], ["C", 0.8333, 0.0, 0.2437], ["C", 0.6667, 0.1667, 0.2437], ["C", 0.8333, 0.5, 0.2437], ["C", 0.0, 0.8333, 0.2437], ["C", 0.0, 0.3333, 0.2437], ["H", 0.1667, 0.6667, 0.2681], ["H", 0.3333, 0.0, 0.2681], ["H", 0.1667, 0.1667, 0.2681], ["H", 0.3333, 0.5, 0.2681], ["H", 0.5, 0.8333, 0.2681], ["H", 0.5, 0.3333, 0.2681], ["H", 0.6667, 0.6667, 0.2681], ["H", 0.8333, 0.0, 0.2681], ["H", 0.6667, 0.1667, 0.2681], ["H", 0.8333, 0.5, 0.2681], ["H", 0.0, 0.8333, 0.2681], ["H", 0.0, 0.3333, 0.2681], ["O", 0.3565, 0.6897, 0.6611], ["O", 0.6946, 0.3321, 0.6615], ["O", 0.1423, 0.3689, 0.8664], ["Al", 0.2447, 0.2782, 0.8713], ["O", 0.5169, 0.4417, 0.9151], ["Al", 0.3677, 0.3411, 0.9412], ["O", 0.1666, 0.6669, 0.7096], ["O", 0.7804, 0.9135, 0.8652], ["Al", 0.7899, 0.8857, 0.8243], ["O", 0.6722, 0.1449, 0.7061], ["O", 0.7464, 0.6838, 0.9201], ["O", 0.6741, 0.9785, 0.8252], ["Al", 0.6608, 0.5171, 0.9452], ["O", 0.8634, 0.1777, 0.9601], ["Al", 0.8744, 0.8306, 0.695], ["O", 0.0346, 0.5188, 0.9619], ["Al", 0.5711, 0.5409, 0.839], ["O", 0.6455, 0.0112, 0.9107], ["Al", 0.5782, 0.6655, 0.7788], ["O", 0.5332, 0.3864, 0.8195], ["Al", 0.9948, 0.6477, 0.686], ["O", 0.4827, 0.1972, 0.7557], ["O", 0.2655, 0.2227, 0.7942], ["O", 0.0979, 0.506, 0.7609], ["O", 0.1702, 0.81, 0.6616], ["O", 0.3502, 0.695, 0.9602], ["O", 0.3899, 0.5814, 0.7719], ["Al", 0.5144, 0.6846, 0.6807], ["O", 0.1847, 0.5842, 0.8913], ["O", 0.4702, 0.5006, 0.6622], ["O", 0.4746, 0.0415, 0.8642], ["O", 0.3741, 0.7583, 0.8445], ["O", 0.8206, 0.6497, 0.9679], ["O", 0.9427, 0.1118, 0.91], ["Zr", 0.1651, 0.811, 0.7466], ["Al", 0.8102, 0.1642, 0.9213], ["Al", 0.4658, 0.1703, 0.8366], ["O", 0.3183, 0.9562, 0.7154], ["O", 0.9961, 0.6733, 0.9109], ["O", 0.501, 0.8621, 0.7062], ["Al", 0.0463, 0.4761, 0.7226], ["O", 0.422, 0.5963, 0.7149], ["Zr", 0.2755, 0.1981, 0.7474], ["O", 0.887, 0.4786, 0.711], ["O", 0.9945, 0.7794, 0.7141], ["O", 0.5136, 0.9869, 0.962], ["Al", 0.2694, 0.8295, 0.8256], ["Al", 0.5564, 0.5405, 0.7219], ["O", 0.3451, 0.1891, 0.962], ["Al", 0.7326, 0.1427, 0.8062], ["Zr", 0.5192, 0.0415, 0.7391], ["Al", 0.4484, 0.7354, 0.7418], ["O", 0.4209, 0.5117, 0.8616], ["O", 0.9102, 0.2848, 0.8065], ["Al", 0.3237, 0.8302, 0.6848], ["Al", 0.3229, 0.3087, 0.6822], ["O", 0.966, 0.5306, 0.8514], ["O", 0.3664, 0.2053, 0.8649], ["Al", 0.0739, 0.172, 0.9389], ["Zr", 0.9026, 0.1062, 0.7552], ["O", 0.1734, 0.1828, 0.7076], ["Al", 0.815, 0.3153, 0.6875], ["Zr", 0.5717, 0.9107, 0.8693], ["O", 0.1665, 0.8339, 0.8582], ["Zr", 0.1743, 0.6689, 0.9317], ["Zr", 0.6283, 0.3718, 0.782], ["Al", 0.2117, 0.4467, 0.7796], ["O", 0.6825, 0.6939, 0.7004], ["O", 0.9347, 0.8355, 0.8325], ["O", 0.8699, 0.6874, 0.6628], ["O", 0.1321, 0.817, 0.9618], ["O", 0.189, 0.3284, 0.9615], ["O", 0.228, 0.2328, 0.9123], ["O", 0.9767, 0.9926, 0.6633], ["O", 0.4358, 0.3556, 0.7156], ["O", 0.6526, 0.8514, 0.6601], ["Al", 0.9574, 0.0179, 0.8786], ["O", 0.137, 0.741, 0.7963], ["O", 0.099, 0.1136, 0.8519], ["O", 0.3756, 0.8401, 0.759], ["O", 0.3424, 0.1841, 0.6602], ["O", 0.1182, 0.2719, 0.7594], ["O", 0.8337, 0.4952, 0.7831], ["O", 0.6708, 0.3688, 0.9616], ["O", 0.8693, 0.3168, 0.8996], ["O", 0.6598, 0.8324, 0.9621], ["O", 0.5218, 0.742, 0.9017], ["O", 0.8867, 0.003, 0.7148], ["Zr", 0.2841, 0.9926, 0.8879], ["O", 0.0154, 0.0086, 0.9616], ["Al", 0.6417, 0.0025, 0.68], ["Al", 0.5375, 0.861, 0.939], ["O", 0.7062, 0.6021, 0.8663], ["O", 0.4851, 0.9831, 0.6594], ["O", 0.0297, 0.9159, 0.896], ["O", 0.995, 0.502, 0.6609], ["O", 0.3195, 0.0147, 0.8161], ["Al", 0.0141, 0.16, 0.6883], ["Al", 0.28, 0.5613, 0.855], ["Al", 0.0175, 0.4262, 0.8788], ["O", 0.1494, 0.9855, 0.7618], ["O", 0.9737, 0.2937, 0.7082], ["O", 0.1966, 0.5069, 0.8166], ["O", 0.1623, 0.3098, 0.6618], ["O", 0.3242, 0.8742, 0.9142], ["O", 0.641, 0.6996, 0.8159], ["Al", 0.5866, 0.6144, 0.8966], ["O", 0.6272, 0.8152, 0.7567], ["O", 0.9124, 0.0013, 0.7928], ["Zr", 0.1286, 0.0286, 0.8099], ["O", 0.6098, 0.5358, 0.7599], ["Zr", 0.9366, 0.7017, 0.8665], ["Zr", 0.9993, 0.5017, 0.805], ["Zr", 0.95, 0.8042, 0.9374], ["O", 0.7172, 0.1117, 0.7655], ["O", 0.6177, 0.211, 0.8133], ["O", 0.4998, 0.4969, 0.9658], ["O", 0.82, 0.1499, 0.6615]]}, "structure_after_r2scan": {"lattice_angstrom": [[9.228, 5.328, 0.0], [-9.228, 5.328, 0.0], [0.0, 0.0, 43.917]], "sites_fractional": [["Si", 0.9979, 0.4982, 0.6241], ["Si", 0.1656, 0.8278, 0.6249], ["Si", 0.9967, 0.9952, 0.6243], ["Si", 0.1627, 0.327, 0.6235], ["Si", 0.3323, 0.6658, 0.6237], ["Si", 0.3335, 0.1657, 0.624], ["Si", 0.4937, 0.4949, 0.6247], ["Si", 0.6632, 0.8341, 0.6224], ["Si", 0.4952, 0.9963, 0.6225], ["Si", 0.6702, 0.3314, 0.6257], ["Si", 0.8373, 0.6659, 0.6254], ["Si", 0.8287, 0.1603, 0.6226], ["C", 0.1657, 0.6634, 0.6096], ["C", 0.3295, 0.9967, 0.6101], ["C", 0.1639, 0.1619, 0.6094], ["C", 0.3293, 0.497, 0.6099], ["C", 0.4972, 0.8309, 0.6082], ["C", 0.5025, 0.3333, 0.6106], ["C", 0.6656, 0.6647, 0.6121], ["C", 0.8317, 0.9966, 0.6089], ["C", 0.6638, 0.1629, 0.6095], ["C", 0.8326, 0.4995, 0.6098], ["C", 0.0008, 0.8316, 0.6104], ["C", 0.9965, 0.3296, 0.6104], ["Si", 0.1665, 0.666, 0.5668], ["Si", 0.3321, 0.9992, 0.5668], ["Si", 0.1659, 0.1653, 0.5667], ["Si", 0.3323, 0.4994, 0.5667], ["Si", 0.4994, 0.8329, 0.566], ["Si", 0.501, 0.3338, 0.5673], ["Si", 0.6666, 0.6658, 0.5674], ["Si", 0.8331, 0.9995, 0.5662], ["Si", 0.666, 0.1661, 0.5666], ["Si", 0.833, 0.5003, 0.567], ["Si", 0.0007, 0.8332, 0.567], ["Si", 0.9994, 0.3328, 0.5668], ["C", 0.1667, 0.5, 0.5525], ["C", 0.3333, 0.8333, 0.5525], ["C", 0.1667, 1.0, 0.5525], ["C", 0.3333, 0.3333, 0.5525], ["C", 0.5, 0.6667, 0.5525], ["C", 0.5, 0.1667, 0.5525], ["C", 0.6667, 0.5, 0.5525], ["C", 0.8333, 0.8333, 0.5525], ["C", 0.6667, 1.0, 0.5525], ["C", 0.8333, 0.3333, 0.5525], ["C", 0.0, 0.6667, 0.5525], ["C", 0.0, 0.1667, 0.5525], ["Si", 0.1667, 0.5, 0.5093], ["Si", 0.3333, 0.8333, 0.5093], ["Si", 0.1667, 1.0, 0.5093], ["Si", 0.3333, 0.3333, 0.5093], ["Si", 0.5, 0.6667, 0.5093], ["Si", 0.5, 0.1667, 0.5093], ["Si", 0.6667, 0.5, 0.5093], ["Si", 0.8333, 0.8333, 0.5093], ["Si", 0.6667, 1.0, 0.5093], ["Si", 0.8333, 0.3333, 0.5093], ["Si", 0.0, 0.6667, 0.5093], ["Si", 0.0, 0.1667, 0.5093], ["C", 0.1667, 0.6667, 0.495], ["C", 0.3333, 0.0, 0.495], ["C", 0.1667, 0.1667, 0.495], ["C", 0.3333, 0.5, 0.495], ["C", 0.5, 0.8333, 0.495], ["C", 0.5, 0.3333, 0.495], ["C", 0.6667, 0.6667, 0.495], ["C", 0.8333, 0.0, 0.495], ["C", 0.6667, 0.1667, 0.495], ["C", 0.8333, 0.5, 0.495], ["C", 0.0, 0.8333, 0.495], ["C", 0.0, 0.3333, 0.495], ["Si", 0.1667, 0.6667, 0.452], ["Si", 0.3333, 0.0, 0.452], ["Si", 0.1667, 0.1667, 0.452], ["Si", 0.3333, 0.5, 0.452], ["Si", 0.5, 0.8333, 0.452], ["Si", 0.5, 0.3333, 0.452], ["Si", 0.6667, 0.6667, 0.452], ["Si", 0.8333, 0.0, 0.452], ["Si", 0.6667, 0.1667, 0.452], ["Si", 0.8333, 0.5, 0.452], ["Si", 0.0, 0.8333, 0.452], ["Si", 0.0, 0.3333, 0.452], ["C", 1.0, 0.5, 0.4378], ["C", 0.1667, 0.8333, 0.4378], ["C", 0.0, 0.0, 0.4378], ["C", 0.1667, 0.3333, 0.4378], ["C", 0.3333, 0.6667, 0.4378], ["C", 0.3333, 0.1667, 0.4378], ["C", 0.5, 0.5, 0.4378], ["C", 0.6667, 0.8333, 0.4378], ["C", 0.5, 1.0, 0.4378], ["C", 0.6667, 0.3333, 0.4378], ["C", 0.8333, 0.6667, 0.4378], ["C", 0.8333, 0.1667, 0.4378], ["Si", 1.0, 0.5, 0.3947], ["Si", 0.1667, 0.8333, 0.3947], ["Si", 0.0, 0.0, 0.3947], ["Si", 0.1667, 0.3333, 0.3947], ["Si", 0.3333, 0.6667, 0.3947], ["Si", 0.3333, 0.1667, 0.3947], ["Si", 0.5, 0.5, 0.3947], ["Si", 0.6667, 0.8333, 0.3947], ["Si", 0.5, 1.0, 0.3947], ["Si", 0.6667, 0.3333, 0.3947], ["Si", 0.8333, 0.6667, 0.3947], ["Si", 0.8333, 0.1667, 0.3947], ["C", 0.1667, 0.6667, 0.3803], ["C", 0.3333, 0.0, 0.3803], ["C", 0.1667, 0.1667, 0.3803], ["C", 0.3333, 0.5, 0.3803], ["C", 0.5, 0.8333, 0.3803], ["C", 0.5, 0.3333, 0.3803], ["C", 0.6667, 0.6667, 0.3803], ["C", 0.8333, 0.0, 0.3803], ["C", 0.6667, 0.1667, 0.3803], ["C", 0.8333, 0.5, 0.3803], ["C", 0.0, 0.8333, 0.3803], ["C", 0.0, 0.3333, 0.3803], ["H", 0.1667, 0.6667, 0.3559], ["H", 0.3333, 0.0, 0.3559], ["H", 0.1667, 0.1667, 0.3559], ["H", 0.3333, 0.5, 0.3559], ["H", 0.5, 0.8333, 0.3559], ["H", 0.5, 0.3333, 0.3559], ["H", 0.6667, 0.6667, 0.3559], ["H", 0.8333, 0.0, 0.3559], ["H", 0.6667, 0.1667, 0.3559], ["H", 0.8333, 0.5, 0.3559], ["H", 0.0, 0.8333, 0.3559], ["H", 0.0, 0.3333, 0.3559], ["Si", 0.0059, 0.5038, 0.9991], ["Si", 0.1629, 0.8335, 0.9994], ["Si", 0.0016, 0.0027, 0.0011], ["Si", 0.1708, 0.3361, 0.0006], ["Si", 0.338, 0.6751, 0.9992], ["Si", 0.3377, 0.1709, 0.999], ["Si", 0.499, 0.5009, 0.0032], ["Si", 0.6655, 0.8351, 0.9993], ["Si", 0.503, 0.0008, 0.9985], ["Si", 0.6676, 0.3399, 0.9979], ["Si", 0.8298, 0.6624, 0.0046], ["Si", 0.8389, 0.1707, 0.9978], ["C", 0.1696, 0.6711, 0.0139], ["C", 0.3333, 0.0008, 0.0123], ["C", 0.1689, 0.1683, 0.0144], ["C", 0.3329, 0.5047, 0.0142], ["C", 0.5018, 0.8359, 0.0149], ["C", 0.5016, 0.3344, 0.0153], ["C", 0.6655, 0.669, 0.0157], ["C", 0.8345, 0.0027, 0.0134], ["C", 0.6705, 0.1717, 0.0115], ["C", 0.837, 0.4987, 0.0149], ["C", 0.9986, 0.8348, 0.0147], ["C", 0.0031, 0.3354, 0.0133], ["Si", 0.1676, 0.6678, 0.057], ["Si", 0.3334, 0.9999, 0.0564], ["Si", 0.1671, 0.1669, 0.0573], ["Si", 0.3326, 0.5011, 0.0574], ["Si", 0.5, 0.8335, 0.0572], ["Si", 0.5005, 0.3328, 0.0575], ["Si", 0.6658, 0.6673, 0.058], ["Si", 0.833, 0.0006, 0.0569], ["Si", 0.6677, 0.1679, 0.056], ["Si", 0.8338, 0.4985, 0.0574], ["Si", 0.0002, 0.834, 0.0578], ["Si", 0.0001, 0.3335, 0.0568], ["C", 0.1667, 0.5, 0.0715], ["C", 0.3333, 0.8333, 0.0715], ["C", 0.1667, 1.0, 0.0715], ["C", 0.3333, 0.3333, 0.0715], ["C", 0.5, 0.6667, 0.0715], ["C", 0.5, 0.1667, 0.0715], ["C", 0.6667, 0.5, 0.0715], ["C", 0.8333, 0.8333, 0.0715], ["C", 0.6667, 1.0, 0.0715], ["C", 0.8333, 0.3333, 0.0715], ["C", 0.0, 0.6667, 0.0715], ["C", 0.0, 0.1667, 0.0715], ["Si", 0.1667, 0.5, 0.1147], ["Si", 0.3333, 0.8333, 0.1147], ["Si", 0.1667, 1.0, 0.1147], ["Si", 0.3333, 0.3333, 0.1147], ["Si", 0.5, 0.6667, 0.1147], ["Si", 0.5, 0.1667, 0.1147], ["Si", 0.6667, 0.5, 0.1147], ["Si", 0.8333, 0.8333, 0.1147], ["Si", 0.6667, 1.0, 0.1147], ["Si", 0.8333, 0.3333, 0.1147], ["Si", 0.0, 0.6667, 0.1147], ["Si", 0.0, 0.1667, 0.1147], ["C", 0.1667, 0.6667, 0.129], ["C", 0.3333, 0.0, 0.129], ["C", 0.1667, 0.1667, 0.129], ["C", 0.3333, 0.5, 0.129], ["C", 0.5, 0.8333, 0.129], ["C", 0.5, 0.3333, 0.129], ["C", 0.6667, 0.6667, 0.129], ["C", 0.8333, 0.0, 0.129], ["C", 0.6667, 0.1667, 0.129], ["C", 0.8333, 0.5, 0.129], ["C", 0.0, 0.8333, 0.129], ["C", 0.0, 0.3333, 0.129], ["Si", 0.1667, 0.6667, 0.172], ["Si", 0.3333, 0.0, 0.172], ["Si", 0.1667, 0.1667, 0.172], ["Si", 0.3333, 0.5, 0.172], ["Si", 0.5, 0.8333, 0.172], ["Si", 0.5, 0.3333, 0.172], ["Si", 0.6667, 0.6667, 0.172], ["Si", 0.8333, 0.0, 0.172], ["Si", 0.6667, 0.1667, 0.172], ["Si", 0.8333, 0.5, 0.172], ["Si", 0.0, 0.8333, 0.172], ["Si", 0.0, 0.3333, 0.172], ["C", 1.0, 0.5, 0.1862], ["C", 0.1667, 0.8333, 0.1862], ["C", 0.0, 0.0, 0.1862], ["C", 0.1667, 0.3333, 0.1862], ["C", 0.3333, 0.6667, 0.1862], ["C", 0.3333, 0.1667, 0.1862], ["C", 0.5, 0.5, 0.1862], ["C", 0.6667, 0.8333, 0.1862], ["C", 0.5, 1.0, 0.1862], ["C", 0.6667, 0.3333, 0.1862], ["C", 0.8333, 0.6667, 0.1862], ["C", 0.8333, 0.1667, 0.1862], ["Si", 1.0, 0.5, 0.2293], ["Si", 0.1667, 0.8333, 0.2293], ["Si", 0.0, 0.0, 0.2293], ["Si", 0.1667, 0.3333, 0.2293], ["Si", 0.3333, 0.6667, 0.2293], ["Si", 0.3333, 0.1667, 0.2293], ["Si", 0.5, 0.5, 0.2293], ["Si", 0.6667, 0.8333, 0.2293], ["Si", 0.5, 1.0, 0.2293], ["Si", 0.6667, 0.3333, 0.2293], ["Si", 0.8333, 0.6667, 0.2293], ["Si", 0.8333, 0.1667, 0.2293], ["C", 0.1667, 0.6667, 0.2437], ["C", 0.3333, 0.0, 0.2437], ["C", 0.1667, 0.1667, 0.2437], ["C", 0.3333, 0.5, 0.2437], ["C", 0.5, 0.8333, 0.2437], ["C", 0.5, 0.3333, 0.2437], ["C", 0.6667, 0.6667, 0.2437], ["C", 0.8333, 0.0, 0.2437], ["C", 0.6667, 0.1667, 0.2437], ["C", 0.8333, 0.5, 0.2437], ["C", 0.0, 0.8333, 0.2437], ["C", 0.0, 0.3333, 0.2437], ["H", 0.1667, 0.6667, 0.2681], ["H", 0.3333, 0.0, 0.2681], ["H", 0.1667, 0.1667, 0.2681], ["H", 0.3333, 0.5, 0.2681], ["H", 0.5, 0.8333, 0.2681], ["H", 0.5, 0.3333, 0.2681], ["H", 0.6667, 0.6667, 0.2681], ["H", 0.8333, 0.0, 0.2681], ["H", 0.6667, 0.1667, 0.2681], ["H", 0.8333, 0.5, 0.2681], ["H", 0.0, 0.8333, 0.2681], ["H", 0.0, 0.3333, 0.2681], ["O", 0.353, 0.6861, 0.6615], ["O", 0.6943, 0.3273, 0.6617], ["O", 0.1495, 0.3741, 0.8678], ["Al", 0.21, 0.2523, 0.8747], ["O", 0.4982, 0.4387, 0.9149], ["Al", 0.3512, 0.3347, 0.9419], ["O", 0.1602, 0.6588, 0.7127], ["O", 0.7542, 0.8834, 0.8677], ["Al", 0.7721, 0.8692, 0.8269], ["O", 0.6754, 0.1423, 0.7069], ["O", 0.7356, 0.6764, 0.9194], ["O", 0.6638, 0.9708, 0.828], ["Al", 0.6491, 0.5106, 0.9445], ["O", 0.8723, 0.1785, 0.9597], ["Al", 0.8628, 0.8169, 0.6922], ["O", 0.0301, 0.5156, 0.9622], ["Al", 0.5709, 0.536, 0.8401], ["O", 0.6356, 0.0151, 0.9108], ["Al", 0.5758, 0.6583, 0.7786], ["O", 0.518, 0.3738, 0.8213], ["Al", 0.9933, 0.6418, 0.6871], ["O", 0.4678, 0.1961, 0.7554], ["O", 0.244, 0.2709, 0.7906], ["O", 0.092, 0.4621, 0.7629], ["O", 0.1687, 0.8044, 0.6624], ["O", 0.3457, 0.6951, 0.9609], ["O", 0.3894, 0.5897, 0.7729], ["Al", 0.5084, 0.6766, 0.6808], ["O", 0.1806, 0.5837, 0.8919], ["O", 0.464, 0.4949, 0.6622], ["O", 0.4597, 0.0435, 0.8644], ["O", 0.3615, 0.7624, 0.8448], ["O", 0.8108, 0.6463, 0.9676], ["O", 0.9256, 0.1037, 0.91], ["Zr", 0.1611, 0.8128, 0.7469], ["Al", 0.8011, 0.1654, 0.9212], ["Al", 0.4446, 0.1678, 0.8369], ["O", 0.3114, 0.9514, 0.7147], ["O", 0.9914, 0.6708, 0.9114], ["O", 0.4992, 0.8616, 0.7071], ["Al", 0.0413, 0.4629, 0.7248], ["O", 0.4188, 0.5981, 0.7158], ["Zr", 0.2396, 0.1864, 0.7459], ["O", 0.8863, 0.4745, 0.7123], ["O", 0.9876, 0.7763, 0.7143], ["O", 0.5107, 0.9887, 0.9624], ["Al", 0.253, 0.8298, 0.8252], ["Al", 0.5429, 0.529, 0.722], ["O", 0.3419, 0.1874, 0.9622], ["Al", 0.7167, 0.1328, 0.8083], ["Zr", 0.5103, 0.0478, 0.7381], ["Al", 0.4439, 0.7361, 0.7431], ["O", 0.4434, 0.5513, 0.8625], ["O", 0.8908, 0.2754, 0.814], ["Al", 0.3255, 0.829, 0.6847], ["Al", 0.3086, 0.2981, 0.6812], ["O", 0.9693, 0.5311, 0.8508], ["O", 0.3379, 0.1965, 0.8653], ["Al", 0.0465, 0.1685, 0.9415], ["Zr", 0.8392, 0.0333, 0.7536], ["O", 0.1548, 0.1637, 0.7046], ["Al", 0.8204, 0.3163, 0.6871], ["Zr", 0.5526, 0.9052, 0.871], ["O", 0.1591, 0.8304, 0.8591], ["Zr", 0.1699, 0.665, 0.9326], ["Zr", 0.6158, 0.3607, 0.7829], ["Al", 0.2215, 0.4309, 0.7848], ["O", 0.6731, 0.6786, 0.7004], ["O", 0.9347, 0.8407, 0.8333], ["O", 0.8672, 0.6834, 0.6628], ["O", 0.1277, 0.815, 0.9618], ["O", 0.1823, 0.3266, 0.9624], ["O", 0.2047, 0.2204, 0.9147], ["O", 0.9738, 0.987, 0.6618], ["O", 0.4092, 0.3483, 0.716], ["O", 0.6484, 0.8425, 0.6604], ["Al", 0.9308, 0.998, 0.8804], ["O", 0.1315, 0.732, 0.7942], ["O", 0.0642, 0.1069, 0.8527], ["O", 0.3771, 0.8478, 0.7594], ["O", 0.3405, 0.1795, 0.6603], ["O", 0.0463, 0.1849, 0.7548], ["O", 0.8224, 0.4697, 0.7827], ["O", 0.6662, 0.3664, 0.9612], ["O", 0.8681, 0.32, 0.8997], ["O", 0.6572, 0.8354, 0.9625], ["O", 0.5101, 0.7442, 0.9048], ["O", 0.8522, 0.9796, 0.7092], ["Zr", 0.2741, 0.9869, 0.8894], ["O", 0.006, 0.0037, 0.9622], ["Al", 0.6449, 0.9972, 0.6809], ["Al", 0.5297, 0.8597, 0.94], ["O", 0.7112, 0.5892, 0.8655], ["O", 0.4882, 0.9811, 0.66], ["O", 0.019, 0.9101, 0.8965], ["O", 0.9905, 0.4998, 0.6611], ["O", 0.2876, 0.0171, 0.8168], ["Al", 0.9965, 0.1501, 0.6865], ["Al", 0.282, 0.5682, 0.8565], ["Al", 0.0158, 0.4256, 0.8782], ["O", 0.1442, 0.9836, 0.764], ["O", 0.9742, 0.2962, 0.7044], ["O", 0.1957, 0.5066, 0.8187], ["O", 0.1582, 0.3062, 0.6609], ["O", 0.3243, 0.8696, 0.9138], ["O", 0.6416, 0.6878, 0.8151], ["Al", 0.5722, 0.6156, 0.8969], ["O", 0.6335, 0.8137, 0.7567], ["O", 0.8839, 0.9735, 0.7945], ["Zr", 0.0964, 0.0322, 0.8111], ["O", 0.6007, 0.526, 0.7597], ["Zr", 0.9324, 0.6938, 0.8675], ["Zr", 0.9952, 0.4848, 0.8048], ["Zr", 0.9417, 0.7998, 0.9381], ["O", 0.6963, 0.0971, 0.7675], ["O", 0.5906, 0.1912, 0.8126], ["O", 0.4928, 0.4933, 0.966], ["O", 0.8184, 0.1426, 0.661]]}, "definitions": "The barrier for holes is the channel's valence edge less the insulator's, and that for electrons is the insulator's conduction edge less the channel's. By our own rule, the glass's valence edge passes over one filled level for every 20 anions, which in oxides usually puts it 0.2 to 0.7 eV under the highest, and with nitrogen can put it further. Its conduction edge passes over up to as many empty levels that are spread over fewer than ten atoms.", "run_times": ["r²SCAN and HSE06 on the channel's crystal (8 atoms): 8 s on 16 vCPUs (Intel Xeon).", "melt, quench and vibrations of the glass with PET-MAD, 6 runs (114 atoms): 2,028 to 2,134 s each on 4 vCPUs (AMD EPYC).", "r²SCAN relaxation of the glass in the DFT code, 6 runs (114 atoms): 77 to 222 s each on 16 vCPUs (AMD EPYC, Intel Xeon).", "levels of the glass in the DFT code, once with HSE06 and twice with dielectric-dependent PBE0, 6 runs (114 atoms): 200 to 488 s each on 16 vCPUs (AMD EPYC, Intel Xeon).", "melt and quench of the insulator on the channel with PET-MAD, 10 runs (286 atoms): 795 to 2,167 s each on 16 vCPUs (AMD EPYC, Intel Xeon).", "r²SCAN relaxation of the stack in the DFT code, 10 runs (382 atoms): 193 to 562 s each on 16 vCPUs (AMD EPYC, Intel Xeon)."]}